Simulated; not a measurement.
{"formula": "Hg2SO4", "space_group": "P2/c", "property": "lattice thermal conductivity", "of": {"temperature_K": 600}, "method": {"name": "the phonons' Boltzmann equation with three-phonon, four-phonon and isotope scattering, and wave-like tunnelling between branches, on forces from r²SCAN+rVV10", "program": "The DFT code, phono3py 4.13 and FourPhonon 1.3, with our own scripts for the force constants", "known_error": "In our tests near 300 K, some in PBEsol, crystals that were too anharmonic for this method or had imaginary modes came out at 0.3 to 4 times the measured value."}, "notes": ["Wavevectors q are in the reciprocal axes of the conventional cell.", "The values leave out spin–orbit coupling.", "The remaining notes are on the crystal's structure and ground state.", "The gap in r²SCAN+rVV10 is typically 20 to 30% too narrow, by our tests."], "caution": "Some of these results are doubtful; see the notes after them.", "structure": {"cell": {"a": 6.309, "b": 4.366, "c": 8.332, "beta": 92.38}, "sites": [["Hg", "4g", 0.3089, 0.061, 0.0267], ["S", "2e", 0, 0.4402, 0.25], ["O", "4g", 0.0025, 0.2343, 0.1043], ["O", "4g", 0.1961, 0.3811, 0.7595]], "relaxed_in": "r²SCAN+rVV10", "starting_structure": "a measured one from the Crystallography Open Database"}, "values": {"conductivity_W_per_m_K": null}, "ground_state": {"method": "r²SCAN+rVV10", "program": "dft", "energy_above_hull_meV_per_atom": 0, "magnetic_order": "none"}, "notes_on_the_results": {"notes": ["The conductivity isn't settled, since the calculation gives its phonons a mean width of 16.9% of their frequencies, counting none as over 100%, which is too wide for the method, whose limit is 8%. That width may be the method's error, since the crystal has stiff bonds, with phonons up to 1219 cm⁻¹, and where such bonds swing, as in a molecular ion, this method can overstate four-phonon scattering. Without four-phonon scattering, whose calculated rates are unsure once they are so high, the mean width would be 4.8%. The fitted force constants give no imaginary phonon.", "Much of the heat would pass by tunnelling between modes, which this method overestimates in a crystal of weakly bound layers, chains or molecules. The solution itself came to 0.68 W/(m K), as a mean over directions. That and the figures below may be far off, and count as no values. In our tests, crystals that were too anharmonic mostly came out at 0.4 to 0.9 times their measured conductivities, but CuI at 4 times. The force constants were fitted to the forces in 100 randomly displaced supercells, with Born charges found by perturbation theory with r²SCAN.", "By direction, the solution came to 0.85 W/(m K) along a, 0.57 along b and 0.64 along c, and its principal values are 0.57, 0.59 and 0.88. The lowest lies along b. The lowest isn't settled, since much of it is tunnelling between modes, which this method overestimates across weakly bound layers or chains. The middle principal value, 0.59, may be too high, since 50% of it is tunnelling between modes, which this method overestimates across weakly bound chains or molecules.", "The heat capacity is 2.25 MJ/(m³ K). In displacements as large as classical thermal motion's, the cubic forces are 20% of the harmonic ones. The strongest bonds set that figure, which says little of a loosely held atom. Over all the modes, most of which carry little heat, the phonons' widths are on average 16.9% of their frequencies, and would be 4.8% without four-phonon scattering. Four-phonon collisions make 49% of the scattering of those that carry the heat.", "Half of the heat is carried by phonons below 48 cm⁻¹, and nine tenths below 591, in a spectrum that reaches 1219 and whose widest gap runs from 653 to 926. Half is carried by free paths of over 1.1 nm, in modes that hold 3.8% of the heat capacity. Half is carried by phonons that are faster than 1.3 km/s, and half by those that live longer than 1.0 ps. These medians follow whichever modes still carry the heat, so more scattering can raise them.", "By frequency, in steps of 100 cm⁻¹ from zero, the shares of the heat are 65, 10, 4, 0, 4, 7, 2, 0, 0 and 3%, with 4% above 1000. By branch, counted from the lowest at each wavevector, the first 6 carry 19, 16, 9, 1, 1 and 1%, and the other 36 together 54%.", "These are the 8 modes with the largest shares of the heat on this mesh of 539 wavevectors, each with its number of equivalent wavevectors, its frequency, speed and lifetime, and their joint share: branch 1 at q = (0, 0, 1/7), ×2, 9 cm⁻¹, 2.0 km/s, 20 ps, 2.7%; branch 3 at q = (0, 1/11, 0), ×2, 18 cm⁻¹, 2.4 km/s, 8.6 ps, 2.3%; branch 3 at q = (0, 0, 1/7), ×2, 17 cm⁻¹, 2.9 km/s, 8.0 ps, 2.2%; branch 2 at q = (1/7, 0, 0), ×2, 9 cm⁻¹, 1.3 km/s, 18 ps, 1.7%; branch 1 at q = (1/7, 0, 0), ×2, 9 cm⁻¹, 1.7 km/s, 11 ps, 1.6%; branch 1 at q = (0, 1/11, 1/7), ×4, 10 cm⁻¹, 1.2 km/s, 13 ps, 1.4%; branch 2 at q = (0, 1/11, 1/7), ×4, 11 cm⁻¹, 1.6 km/s, 7.5 ps, 1.4%; branch 2 at q = (1/7, 1/11, 0), ×4, 16 cm⁻¹, 1.8 km/s, 4.9 ps, 1.3%. The modes nearest Γ also stand for the longer waves that the mesh misses, so their shares, and those of the lowest frequencies, depend on the mesh. The four-phonon rates are sampled at random, so the lifetime and share of a mode that is scattered mostly that way can be far off.", "It would be 60% higher without four-phonon scattering, the same with one isotope of each element, and the same by relaxation times, which treat every collision as resisting the flow. Tunnelling between modes gives 58% of it, or 0.40 W/(m K), which is left out of the shares of the heat above. Our own correction for the longest sound waves, which phono3py's mesh samples poorly, gives 4% of the conductivity. In grains of 100 nm, whose walls scatter every phonon, it is 0.67 W/(m K), or 99% as much. That includes 0.40 W/(m K) of tunnelling, which was calculated again with the walls' scattering added to the modes' widths. Of the heat in those grains, tunnelling aside, half is carried below 53 cm⁻¹ and nine tenths below 594, and the lowest three branches carry 40%. Tunnelling isn't calculated again for the mean values without four-phonon scattering and with one isotope of each element, but is held at 0.40 W/(m K).", "By the fitted force constants, the lowest optical mode at Γ is 32 cm⁻¹, moving the atoms mostly along b, with 98% of its kinetic energy on Hg; and the lowest mode of the waves that double the cell, at q = (1/2, 0, 0), is 23 cm⁻¹, moving the atoms mostly along c, with 82% of its kinetic energy on Hg and 12% on O. Under 40 cm⁻¹ the fit can be off by tens of cm⁻¹, and can hide a weak instability. A mode can be low because its atoms are heavy, so these shares needn't show which atom is held most loosely.", "At 600 K its phonons are strongly damped. Heat then also shifts their frequencies, which is left out, and can change the value by a third or more. The widths and the four-phonon share may be too high, and the conductivity too low, since the crystal has stiff bonds, with phonons up to 1219 cm⁻¹, and where such bonds swing, as in a molecular ion, this method can overstate four-phonon scattering.", "A separate calculation of its harmonic spectrum, by frozen waves, found no imaginary mode at its own wavevectors."]}, "run_times": {"this_property": ["Drawing of randomly displaced supercells: 2 s on 4 vCPUs (Intel Xeon).", "r²SCAN+rVV10 single point, 92 runs: from 9 s (42 atoms, 2×2×2 k-mesh) to 30 s (70 atoms, 2×2×2 k-mesh) on 16 vCPUs, summing to 22 min.", "r²SCAN+rVV10 single point, 12 runs: from 11 s (42 atoms, 4 k-points) to 34 s (42 atoms, 6 k-points) on 4 vCPUs (AMD EPYC), summing to 4.5 min.", "r²SCAN DFPT permittivity and Born charges with their ground state (14 atoms, 48 k-points, further k-points of its own for the field's response): 35 s on 16 vCPUs (AMD EPYC).", "phono3py and FourPhonon, phonon Boltzmann transport with three-phonon scattering and randomly sampled four-phonon processes, after a fit of force constants to given forces (14 atoms, 539 three-phonon q-points): 4.5 min on 16 vCPUs (AMD EPYC).", "Together these used 7.6 vCPU-hours."]}}